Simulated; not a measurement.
{"formula": "Sc2Ir5GaSi2", "space_group": "P4/mbm", "property": "Mössbauer parameters", "of": {"nucleus": "193Ir"}, "method": {"name": "r²SCAN", "program": "dft", "known_error": "These runs use's own PAW data, which differ from the ground state's."}, "notes": ["Spin–orbit coupling is left out, which can move the gradients at and beside Ir. In our tests it moved some heavy elements' by next to nothing, and Bi's in Bi₂Se₃ by over half.", "Where the asymmetry is near 1, the signs and Vzz's axis say little.", "The line was fitted to shifts from −2.26 to +0.26 mm/s, so one outside that range may be further off."], "structure": {"cell": {"a": 9.368, "c": 3.441}, "sites": [["Sc", "4g", 0.1732, 0.6732, 0], ["Ir", "2c", 0, 0.5, 0.5], ["Ir", "8j", 0.0699, 0.2072, 0.5], ["Ga", "2a", 0, 0, 0], ["Si", "4g", 0.3733, 0.8733, 0]], "relaxed_in": "r²SCAN", "starting_structure": "a calculated one from the Alexandria database"}, "values": {"sites": {"Ir1": {"isomer_shift_mm_per_s": 0.37, "quadrupole_splitting_mm_per_s": 2.61, "Vzz_1e21_V_per_m2": 15.7, "asymmetry": 0.7, "Vzz_axis": "along c"}, "Ir2": {"isomer_shift_mm_per_s": -0.2, "quadrupole_splitting_mm_per_s": 3.55, "Vzz_1e21_V_per_m2": 20.8, "asymmetry": 0.82, "Vzz_axis": "along c"}}, "mean_isomer_shift_mm_per_s": -0.09}, "ground_state": {"method": "r²SCAN", "program": "dft", "energy_above_hull_meV_per_atom": 17, "magnetic_order": "none"}, "notes_on_the_results": {"notes": ["The parameters are for atoms at rest. Velocities are for the γ ray of 73 keV. The splitting has the sign of eQVzz, for the ground level's tabulated quadrupole moment Q of +751 mb (Stone, IAEA, INDC(NDS)-0833, 2021). A site's number counts its element's sites in the structure's order.", "By Löwdin's projections in the DFT code, Ir1's d orbitals hold 8.12 electrons, and dxy + dx²−y² − (dxz + dyz)/2 − dz² is −0.06, with z along the axis of Vzz; Ir2's d orbitals hold 8.10 electrons, and dxy + dx²−y² − (dxz + dyz)/2 − dz² is −0.03, with z along the axis of Vzz. These counts move charge from anions to cations, so they compare only between sites with like neighbours, and to about 0.03 electron. A positive imbalance makes Vzz more positive, but uneven p orbitals, which aren't counted, often outweigh it.", "The isomer shift is against Ir metal, from the density at the nucleus by a straight line that is fitted to the measured shifts of 7 sites. So few sites make the known error itself unsure, and five of them are complex ions, which we calculated in salts of our own choice."]}, "run_times": {"this_property": ["r²SCAN single point with electric field gradients (20 atoms, 600 k-points): 2.4 min on 4 vCPUs (Intel Xeon).", "r²SCAN single point with electric field gradients on a coarser k-mesh as a check (20 atoms, 288 k-points): 54 s on 4 vCPUs (Intel Xeon).", "r²SCAN single point (20 atoms, 288 k-points): 12 s on 16 vCPUs (AMD EPYC).", "Together these used 17 vCPU-minutes."]}}